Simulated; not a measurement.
{"formula": "Co2Ge3S3", "space_group": "R-3", "property": "point defect", "of": {"defect": "O on S's site", "site": ["S", "18f", 0.0538, 0.4529, 0.1002]}, "method": {"name": "r²SCAN supercell at one k-point, searched from several starting structures in PBEsol, corrected for its size, and set against HSE06's band edges", "program": "VASP 6.6.1, with our DFT code for the band edges and the permittivity, and pydefect 0.10.1 for the correction", "known_error": "This sort of defect wasn't checked systematically, but donors' levels deeper than 0.1 eV were 0.4 eV from measured ones on average, and anion vacancies' 0.6 eV; formation energies were 0.5 eV off for Schottky and Frenkel pairs, nearly all in halides, and a like calculation of neutral oxygen vacancies was 0.8 eV off."}, "notes": ["O₂ is taken as no richer than at 1000 K and 1 bar, and all else is at 0 K.", "An electron that might trap itself beside it wasn't sought. Only the nearest neighbours are listed, so longer bonds may be left out. HSE06 may make the gap of a non-magnetic compound of Co far too wide, as it does pyrite's by over 1 eV, so levels may lie nearer one edge or both than is given. The edges' error also passes into the formation energies of charged states, and of those with a shallow or localised carrier."], "values": {"host_band_gap_eV": 1.19, "stable_charges": [0], "further_charges_may_be_stable": true, "transition_levels": [], "formation_energy_with_fermi_level_at_valence_band_top_eV": {"+1": 1.82, "0": 1.43, "-2": 3.88}, "formation_energy_with_fermi_level_in_mid_gap_eV": 1.43, "growth_for_these_energies": {"favours_the_defect": "most", "chemical_potentials_from_elements_at_0_K_eV": {"O": -2.67, "S": -0.93}, "in_equilibrium_with": ["solid CoGe (structure by analogy)", "solid CoS from our own calculations", "solid GeO₂ from the Materials Project"]}}, "structure": {"cell": {"a": 11.304, "c": 13.877}, "sites": [["Co", "6c", 0, 0, 0.2447], ["Co", "18f", 0.0004, 0.4981, 0.7563], ["Ge", "18f", 0.0109, 0.8376, 0.3396], ["Ge", "18f", 0.0602, 0.4557, 0.6057], ["S", "18f", 0.0189, 0.8381, 0.8345], ["S", "18f", 0.0538, 0.4529, 0.1002]], "relaxed_in": "r²SCAN", "starting_structure": "a calculated one from the Materials Project"}, "ground_state": {"method": "r²SCAN", "program": "our DFT code", "energy_above_hull_meV_per_atom": 0, "magnetic_order": "none"}, "notes_on_the_results": {"notes": ["Charges from +2 to −2 were calculated, in a supercell of 64 atoms whose images lie 11.3 Å apart. There, at one mean-value k-point, away from Γ, VASP relaxed 19 defect structures with PBEsol, and then, with r²SCAN, the best at each charge that the defect held. A relaxation stops, often at its first step in the second functional, once it is predicted to gain under 4 meV more in the first or 8 meV in the second, and that gain is counted. One that runs out of steps may have up to 50 meV left. The size correction (after Kumagai and Oba) uses a static permittivity of 22. Of two sites it is on the one that is lowest at a charge of 0, by 0.01 eV in PBEsol. Its other charges were started only there, and on another site its levels may differ.", "Aligned by the mean electrostatic potential, HSE06's valence-band top lies 0.14 eV below r²SCAN's, and its conduction-band bottom 0.33 eV above r²SCAN's, whose gap is 0.72 eV with the supercell's settings. Unless it is said below, a deep level stays put while those edges move, so its depth changes by that edge's shift.", "The defect is neutral at every Fermi level, with no level in the gap. No positive state was found to be stable in the gap (though the crossing (+1/0) lies only 0.39 eV inside the valence band). No negative state was found to be stable in the gap (though the crossing (0/−2) lies only 0.04 eV inside the conduction band).", "At a charge of 0, it has 1 Ge at 1.86 Å and 2 Co at 2.15 to 2.20 Å, where S had 2 Co at 2.23 to 2.26 Å and 2 Ge at 2.38 to 2.56 Å (of which 1 Ge is now 3.18 Å away), and lies 0.4 Å off the site.", "At a charge of −2 it or the atoms near it can rearrange, but the best such structure that was found misses being stable by 0.07 eV where it comes nearest: it has 2 Ge at 1.94 to 2.03 Å and 1 Co at 2.32 Å, where S had 2 Co at 2.23 to 2.26 Å and 2 Ge at 2.38 to 2.56 Å (of which 1 Co is now 2.75 Å away), and lies 0.5 Å off the site.", "These further numbers aren't settled. A state at a charge of −1 isn't counted, since a carrier is too loosely held for this method to be trusted on its energy. If it is counted, then by r²SCAN's own states, at +1, 0, −1 and −2, (0/−1) lies 0.11 eV below the conduction-band bottom. A carrier in a wide orbital is counted from its band edge there, and moves with it from r²SCAN to HSE06. The energy of so spread an electron depends on the cell. At its one k-point, the perfect crystal's lowest empty level lies 0.05 eV above the conduction-band bottom.", "The remaining notes are on the crystal's structure and ground state.", "At its size, the gap in r²SCAN is typically 20 to 40% too narrow, by our tests, and can be under half the real one."]}, "run_times": {"this_property": ["Our DFT code, r²SCAN single point (32 atoms, 3×3×3 k-mesh): 19 s on 4 vCPUs (Intel Xeon 6975P-C).", "Our DFT code, HSE06 single point with band energies (32 atoms, 32 k-points, bands at 1 k-point): 2.2 min on 32 vCPUs (AMD EPYC).", "Our DFT code, HSE06 single point (32 atoms, 32 k-points): 4.6 min on 16 vCPUs (AMD EPYC).", "Our DFT code, r²SCAN single point with band energies (32 atoms, 54 k-points, bands at 4 k-points): 10 s on 16 vCPUs (AMD EPYC).", "Our DFT code, r²SCAN DFPT Γ-point phonons, permittivity and Born charges with their ground state (32 atoms, 54 k-points, further k-points of its own for the field's response): 10 s on one H100 GPU.", "pydefect, finite-size charge corrections, 18 runs: 1 to 2 s each on 4 vCPUs, summing to 35 s.", "Its runs, timed or not, include those on the perfect crystal, and any on an element, but not those behind its hull of competing phases."]}}